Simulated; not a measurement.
{"formula": "LaMoFe11", "space_group": "Imm2", "property": "relaxed structure and formation energy", "method": {"name": "r²SCAN", "program": "dft", "known_error": "On magnetic metals in our tests, it missed measured formation enthalpies by 0.08 eV per atom and volumes by 2% on average. Its competing phases and elements may have used any of our builds. Put on one zero, their energies agreed within 0.13 meV per atom in nine of ten, but about one magnetic run in fifty ended in another state."}, "notes": ["A learned potential took the relaxation's first steps, and DFT finished it. No distortion of lower symmetry was looked for, except any that an order of spins or orbitals brings, so the crystal may be unstable against one.", "The hull is built from a list of measured and predicted phases of these elements, in the same method. Most of those were relaxed by a learned potential and then loosely by DFT, which in a few left the potential's cell as it was.", "In our tests the cohesive energies of 22 transition metals missed by 0.4 eV per atom on average, and a compound carries its elements' errors in proportion.", "The states at the Fermi level are averaged over about 0.1 eV.", "A label such as Fe1 counts that element's sites, in the structure's order.", "Our list of phases has no other structure of this formula, so none was compared.", "r²SCAN puts the magnetic metals Cr, Fe and Co too low in energy beside many of their compounds, so one that has been made can seem unstable, most of all where that element is among its competing phases. In our tests, the formation energies of CoSb, Co₂P, Zr₂Co, HfCo₂, FeGe, FeSi and Cr₃Si lay about 0.1 to 0.2 eV per atom above measured ones, but those of Pt's alloys with Cr or Fe (CrPt₃, FePt, FePt₃ and Fe₃Pt) lay about as far below.", "r²SCAN can give a metal moments that are too large, or that the real one lacks, and can choose the wrong order."], "structure": {"cell": {"a": 4.797, "b": 8.664, "c": 8.682}, "sites": [["La", "2a", 0, 0, 0], ["Mo", "2a", 0, 0, 0.3699], ["Fe", "2a", 0, 0, 0.6462], ["Fe", "2b", 0, 0.5, 0.2659], ["Fe", "2b", 0, 0.5, 0.7432], ["Fe", "4d", 0, 0.2764, 0.5088], ["Fe", "4d", 0, 0.3583, 0.008], ["Fe", "8e", 0.2482, 0.2484, 0.7553]], "relaxed_in": "r²SCAN", "before_relaxation": {"source": "a guess, made by putting other elements into another crystal's structure, and relaxing or resizing it with learned potentials", "space_group": "Imm2", "cell": {"a": 4.779, "b": 8.624, "c": 8.699}, "sites": [["La", "2a", 0, 0, 0], ["Mo", "2a", 0, 0, 0.372], ["Fe", "2a", 0, 0, 0.6473], ["Fe", "2b", 0, 0.5, 0.2693], ["Fe", "2b", 0, 0.5, 0.7445], ["Fe", "4d", 0, 0.2768, 0.5105], ["Fe", "4d", 0, 0.3587, 0.0098], ["Fe", "8e", 0.2485, 0.2488, 0.7571]]}}, "values": {"formation_energy_eV_per_atom": 0.111, "energy_above_hull_meV_per_atom": 111, "cohesive_energy_eV_per_atom": 4.57, "band_gap_eV": 0.0, "states_at_fermi_level_per_eV_per_atom": 0.65, "unenhanced_sommerfeld_coefficient_mJ_per_K2_per_mol_of_atoms": 1.54, "density_g_per_cm3": 7.82, "volume_Å3_per_atom": 13.88, "magnetic_order": "ferrimagnetic", "kind_of_order_is_decided_in_this_method": true, "net_moment_μB_per_formula_unit": 26.61, "dimensions_of_bonding": 3, "is_polar": true, "nearest_neighbours_Å": {"Fe–Fe": 2.38, "Mo–Fe": 2.4, "La–Fe": 3.07}, "neighbours": {"La": "19 Fe at 3.07 to 3.34 Å and 1 Mo at 3.21 Å", "Mo": "13 Fe at 2.40 to 2.95 Å and 1 La at 3.21 Å", "Fe1": "1 Mo at 2.40 Å, 12 Fe at 2.61 to 2.95 Å and 1 La at 3.07 Å", "Fe2": "10 Fe at 2.47 to 2.86 Å and 2 La at 3.14 Å [distorted icosahedron]", "Fe3": "8 Fe (4 at 2.49, 2 at 2.61 and 2 at 2.81 Å), 2 Mo at 2.64 Å and 2 La at 3.20 Å [distorted icosahedron]", "Fe4": "9 Fe at 2.46 to 2.86 Å, 1 Mo at 2.68 Å and 2 La at 3.08 Å [distorted icosahedron]", "Fe5": "11 Fe at 2.46 to 2.95 Å, 2 Mo at 2.95 Å and 1 La at 3.10 Å", "Fe6": "9 Fe at 2.38 to 2.67 Å, 1 Mo at 2.68 Å and 2 La at 3.25 and 3.34 Å [icosahedron]"}, "lowest_mixture_of_other_formulas": [{"formula": "Fe", "share_of_atoms": 0.846}, {"formula": "La", "share_of_atoms": 0.077}, {"formula": "Mo", "share_of_atoms": 0.077}], "energy_above_that_mixture_meV_per_atom": 111}, "notes_on_the_results": {"notes": ["The formation energy is relative to double hcp La, bcc Mo and ferromagnetic bcc Fe.", "The relaxed crystal is itself among the listed phases, one built by analogy with a form of TbMoFe₁₁."]}, "run_times": {"relaxation_and_ground_state": ["The learned potential PET-OMat, first guess at the structure, which DFT may not use (13 atoms): 9 s on 4 vCPUs (AMD EPYC).", "r²SCAN single point, 2 runs (13 atoms, spin-polarised): 68 s (48 k-points) and 2.6 min (160 k-points, light settings) on 4 vCPUs (Intel Xeon).", "r²SCAN relaxation, 4 runs (spin-polarised): from 24 s (13 atoms, 256 k-points, 5 steps) to 2.9 min (13 atoms, 256 k-points, 16 steps) on 16 vCPUs, summing to 5.6 min.", "r²SCAN single point, 24 runs (13 atoms, 160 k-points, light settings): from 30 s to 4.9 min (spin-polarised) on 4 vCPUs (Intel Xeon), summing to 34 min.", "r²SCAN single point, 28 runs (spin-polarised): from 13 s to 73 s (both of those: 26 atoms, 80 k-points, light settings) on 16 vCPUs, summing to 15 min.", "r²SCAN single point with band energies (13 atoms, 540 k-points, bands at 228 k-points, spin-polarised): 1.7 min on 16 vCPUs (Intel Xeon).", "Together these used 8.4 vCPU-hours."]}}